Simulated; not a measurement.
{"formula": "Ag2HgGeTe2S2", "space_group": "C2", "property": "point defect", "of": {"defect": "interstitial H"}, "method": {"name": "r²SCAN+rVV10 supercell at one k-point, searched from several starting structures in PBEsol, corrected for its size, and set against HSE06's band edges", "program": "VASP 6.6.1, with our DFT code for the band edges and the permittivity, and pydefect 0.10.1 for the correction", "known_error": "Hydrogen's levels were 0.07 eV from measured ones on average in eight semiconductors; formation energies were 0.5 eV off for Schottky and Frenkel pairs, nearly all in halides, and a like calculation of neutral oxygen vacancies was 0.8 eV off."}, "notes": ["Charges from +1 to −1 were calculated, in a supercell of 48 atoms whose images lie 11.2 Å apart. There, at one mean-value k-point, away from Γ, VASP relaxed eleven defect structures with PBEsol, and then, with r²SCAN+rVV10, the best at each charge that the defect held. A relaxation stops, often at its first step in the second functional, once it is predicted to gain under 4 meV more in the first or 8 meV in the second, and that gain is counted. One that runs out of steps may have up to 50 meV left. The size correction (after Kumagai and Oba) uses a static permittivity of 12.4 to 16.5 by axis, from our DFT code's perturbation theory with r²SCAN. That functional gives this crystal a direct gap of only 0.45 eV, so the permittivity is a rough one, from a coarse k-mesh that avoids the points of high symmetry.", "H₂ is taken as no richer than at 1000 K and 1 bar, and all else is at 0 K. Steam and hydrogen's other gaseous compounds are counted only as solids at 0 K, so in a crystal that hydrogen reduces easily the true formation energy is higher.", "Only its likeliest places were calculated, so a lower one may have been missed. Only the nearest neighbours are listed, so longer bonds may be left out.", "The remaining notes are on the crystal's structure and ground state.", "r²SCAN+rVV10 puts Cu's and Ag's filled d levels too high, so such a compound's gap is typically 0.6 to 1.1 eV too narrow, and can close.", "With spin–orbit coupling a gap in r²SCAN+rVV10 is usually too narrow, so it needn't be nearer the real one than the gap without."], "values": {"host_band_gap_eV": 0.86, "stable_charges": [1, 0], "transition_levels": [{"charges": "+1/0", "above_valence_band_eV": 0.85, "below_conduction_band_eV": 0.01, "kind": "shallow donor"}], "formation_energy_with_fermi_level_at_valence_band_top_eV": {"+1": 0.57, "0": 1.43, "-1": 2.32}, "formation_energy_with_fermi_level_in_mid_gap_eV": 1.01, "growth_for_these_energies": {"favours_the_defect": "most", "chemical_potentials_from_elements_at_0_K_eV": {"H": -0.71}, "in_equilibrium_with": ["H₂ gas at 1000 K and 1 bar"]}}, "structure": {"cell": {"a": 13.286, "b": 5.929, "c": 5.912, "beta": 114.69}, "sites": [["Ag", "4c", 0.245, 0, 0.3191], ["Hg", "2a", 0, 0.4226, 0], ["Ge", "2b", 0, 0.9197, 0.5], ["Te", "4c", 0.139, 0.1829, 0.8427], ["S", "4c", 0.1063, 0.7268, 0.3582]], "relaxed_in": "r²SCAN+rVV10", "starting_structure": "a calculated one from the Open Quantum Materials Database"}, "ground_state": {"method": "r²SCAN+rVV10", "program": "our DFT code", "energy_above_hull_meV_per_atom": 47, "magnetic_order": "none"}, "notes_on_the_results": {"notes": ["Aligned by the mean electrostatic potential, HSE06's valence-band top lies 0.31 eV below r²SCAN+rVV10's, and its conduction-band bottom 0.15 eV above r²SCAN+rVV10's, whose gap is 0.40 eV with the supercell's settings. These values leave out spin–orbit coupling, which narrows the ground state's gap by 0.11 eV. Unless it is said below, a deep level stays put while those edges move, so its depth changes by that edge's shift.", "The level (+1/0) is shallow: no deeper state of its electron was found by a search that began in PBEsol, and a hydrogen-like model with a calculated band mass of 0.13 free-electron masses binds it by under 0.01 eV. No negative state was found to be stable in the gap (though the crossing (+1/−1) lies only 0.01 eV inside the conduction band).", "At a charge of +1, it has 1 S at 1.38 Å, and one Ag atom has moved 0.8 Å away from it.", "At a charge of −1 it or the atoms near it can rearrange, but the best such structure that was found misses being stable by 0.03 eV where it comes nearest: it has 1 Ge at 1.55 Å, and one Ge atom has moved 1.0 Å towards it."]}, "run_times": {"this_property": ["Our DFT code, r²SCAN single point, 2 runs (8 atoms): 6 s (48 k-points) and 11 s (200 k-points) on 4 vCPUs.", "Our DFT code, r²SCAN single point with band energies, 4 runs (8 atoms): from 11 s (120 k-points, bands at 10 k-points) to 35 s (120 k-points, bands at 179 k-points) on 4 vCPUs (Intel Xeon), summing to 83 s.", "Our DFT code, HSE06 single point with band energies (8 atoms, 75 k-points, bands at 3 k-points): 81 s on 16 vCPUs (AMD EPYC).", "Our DFT code, HSE06 single point (8 atoms, 75 k-points): 70 s on 16 vCPUs (AMD EPYC).", "Our DFT code, r²SCAN DFPT permittivity and Born charges with their ground state (8 atoms, 42 k-points): 4.3 min on 4 vCPUs (Intel Xeon 6975P-C).", "Our DFT code, r²SCAN DFPT Γ-point phonons with their ground state (8 atoms, 42 k-points): 33 min on 4 vCPUs (Intel Xeon 6975P-C).", "pydefect, finite-size charge corrections, 12 runs: 2 to 4 s each on 4 vCPUs (AMD EPYC), summing to 34 s.", "Its runs, timed or not, include those on the perfect crystal, and any on an element, but not those behind its hull of competing phases."]}}